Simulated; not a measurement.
{"formula": "K3TiOF5", "space_group": "Cm", "property": "spin–orbit splittings at the band edges", "method": {"name": "r²SCAN with spin–orbit coupling", "program": "dft", "known_error": "In our tests on 11 semiconductors with no atom heavier than tellurium, r²SCAN's split-off energies were typically 5% under the measured ones (in Carrier and Wei, arXiv:cond-mat/0403409), while its gaps are usually too narrow, and its spin splittings have had only one test against measurement (Sakano et al., arXiv:1205.3005)."}, "notes": ["The bands, and so the gap, were made self-consistent with spin–orbit coupling, with no atom moved.", "Coordinates of k are in the reciprocal axes of the conventional cell.", "The remaining notes are on the crystal's structure and ground state.", "In a wide-gap oxide of Ti, V, Nb, Ta, Mo or W, the gap in r²SCAN is typically 0 to 15% below the measured edge of absorption, by our tests."], "structure": {"cell": {"a": 10.462, "b": 6.015, "c": 6.291, "beta": 123.41}, "sites": [["K", "2a", 0, 0, 0], ["K", "2a", 0.2411, 0, 0.7342], ["K", "2a", 0.4848, 0, 0.4758], ["Ti", "2a", 0.7565, 0, 0.2616], ["O", "2a", 0.9383, 0, 0.5236], ["F", "2a", 0.5309, 0, 0.9335], ["F", "4b", 0.1765, 0.2759, 0.3803], ["F", "4b", 0.2889, 0.2732, 0.0779]], "relaxed_in": "r²SCAN", "starting_structure": "a calculated one from the Alexandria database"}, "values": {"r²SCAN_gap_without_the_coupling_eV": 4.73, "r²SCAN_gap_with_the_coupling_eV": 4.72, "valence_top_at": "near k = (0, 0.32, 0)", "conduction_bottom_at": "Γ", "valence_spin_splitting_meV": 8, "conduction_spin_splitting_meV": 0, "conduction_spin_splitting_coefficient_α_eV_Å": "under 0.05"}, "ground_state": {"method": "r²SCAN", "program": "dft", "energy_above_hull_meV_per_atom": 22, "magnetic_order": "none"}, "notes_on_the_results": {"notes": ["Without the coupling, neither edge is a threefold level that lies clear of the other bands, so no split-off energy is given.", "Spins at the valence edge: the band's two branches lie 7.8 meV apart. The edge is a valley away from the k-points at which time reversal makes them meet, so it has no linear coefficient.", "Spins at the conduction edge: the band's two branches lie within 1 meV of each other. Near Γ they have no splitting that is linear in k, or one with a coefficient under 0.05 eV Å."]}, "run_times": {"this_property": ["r²SCAN+SOC single point with band energies (10 atoms, 60 k-points, with a search for the band edges over many further k-points): 35 s on 16 vCPUs (Intel Xeon)."]}}